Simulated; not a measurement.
{"step": "HCHO* → CH2* + O*", "face": "D0₂₃-ZrAl₃(110)", "about": "Part of a network of reactions for the thermal atomic layer deposition of ZrAl3 on itself. The slab was cut from the crystal at rev-vdW-DF2's lattice (a = 4.007, c = 17.296 Å), and is 8.6 Å thick, with its lowest 57% of atoms held and Al outermost. In rev-vdW-DF2 it had the lowest surface energy of 26 endings of 5 low-index faces that aren't polar, each in its smallest cell, at chemical potentials midway between those of the film's equilibria with its two neighbouring solids. In rev-vdW-DF2's tests of this slab with Cl, CO and an adatom, a finer k-mesh than the energies' moved an energy of adsorption by up to 0.03 eV (1.9%), a wider cell (where the site was the same) by 0.01 eV (0.7%), and more held layers by 0.05 eV (3.6%), where the percentages are of those energies' mean size. The film is taken to be this form of the crystal, though it may grow in another, or be amorphous.", "method": "Plane-wave PAW DFT in our DFT code. rev-vdW-DF2 made the structures and vibrations, from starts that learned potentials proposed, and r²SCAN+rVV10, optB88-vdW and RPBE are single points on those structures. optB88-vdW is close kin to rev-vdW-DF2, so their agreement shows little, and RPBE has no dispersion, so it binds large fragments too weakly. A star marks what is adsorbed. Each fragment is alone in its cell on a clean face, where a film that grows is crowded and rough. Energies are electronic, with no zero-point energy unless they say so. The slab is Al66Zr18, with its lowest 48 atoms held, in a cell of 1.47 nm² by 25 Å, with a dipole correction. Its k-mesh is 2×2 shifted for structures and 3×3 shifted for energies, which are extrapolated from a Gaussian smearing of 0.2 eV. Each energy had a search for lower electronic states. rev-vdW-DF2's also tested for a magnet, and the other methods have spin only where it found one. Wavenumbers are with the slab held still, so by the reduced mass the stretch of a bond to one of its atoms is too low, by up to about half where that atom is much the lighter. Reactants and products are each at their lowest found, and apart, from runs that aren't among those timed here. Free molecules and solids were relaxed in rev-vdW-DF2 too, in cells and meshes of their own, and each method has one cutoff for them and the slab. Atoms count as bonded within 1.22 times the sum of their covalent radii plus 0.1 Å, and hollows of different stacking aren't told apart.", "search": "The learned potential PET-MAD began 18 scans and 40 guesses with the bonds half made, and refined the lowest, which it also tried at 24 other places. Another learned potential climbed from 32 copies of the lowest tops. DFT tried 2 of the lowest paths, and a lower one may exist. Moves between sites and conformers are taken to be faster than the step. One calculator jumped between all these structures, which is the likely cause of any warning on its trajectory's energy.", "known_errors": ["Against 15 barriers of small molecules on Ru, Rh, Ir and NiAl, derived from measurements (three are those of functionals that match molecular beams, one of them RPBE), the mean absolute error was 0.41 eV (46% of the mean size) in rev-vdW-DF2, 0.50 (55%) in r²SCAN+rVV10, 0.35 (39%) in optB88-vdW and 0.16 (18%) in RPBE. On average rev-vdW-DF2 put the 7 from the gas 0.56 eV (77%) too low, the 5 splittings on the surface 0.29 eV (31%) too low and the 3 recombinations 0.28 eV (22%) too high. In rev-vdW-DF2, 29 differences between them of over 0.2 eV (0.87 on average) were 58% off, and 86% had the right sign. So rev-vdW-DF2 missed our pass mark (0.2 eV and 25%, with differences under 50% off and 85% right in sign). RPBE met it. Trends between faces are barely tested. No measured case had a halogen, a precursor or a large ligand, or was on Mo or a silicide.", "A random 162 steps were searched again on PET-MAD alone, about three times as hard and from another seed. In rev-vdW-DF2 its top was over 0.1 eV lower (about 14% of a typical barrier) in 24, and that much higher in 11. Only 10 of the lower ones were converged saddles that lead to the products, and those were at most 0.5 eV lower.", "As a test of the program alone, VASP made r²SCAN+rVV10 single points on the same structures for 1099 steps of smaller fragments without spin. Its barriers differed from our DFT code's by a mean 0.004 eV (0.6% of their mean size), and by at most 0.03."], "outcome": "The top is a saddle that was converged on DFT's forces, with a negative curvature along its mode. DFT relaxations from its two sides gave the structures before and after it. Those could stop at 0.05 eV/Å, so either may be a shelf and no true minimum.", "top_above_the_reactants_eV": {"rev-vdW-DF2": 0.54, "r²SCAN+rVV10": 0.61, "optB88-vdW": 0.57, "RPBE": 0.87, "range": "0.33 eV, 51% of their mean size (0.07 eV without RPBE)"}, "top_above_the_free_molecule_eV": {"rev-vdW-DF2": -1.3, "r²SCAN+rVV10": -1.34, "optB88-vdW": -1.37, "RPBE": -0.47, "range": "0.90 eV, 80% of their mean size (0.07 eV without RPBE)", "signs": "agree"}, "reaction_energy_eV": {"rev-vdW-DF2": -2.0, "r²SCAN+rVV10": -2.15, "optB88-vdW": -2.07, "RPBE": -1.77, "range": "0.38 eV, 19% of their mean size (0.15 eV without RPBE)", "signs": "agree"}, "rates": {"about": "By transition-state theory, at kT/h over the highest in free energy of the top and the two sides, with no tunnelling, diffusion or count of equivalent paths. Where two fragments meet, a constant is per site, and is to be multiplied by both coverages. The adsorbate's atoms vibrate harmonically on a rigid slab, with imaginary modes and those under 50 cm⁻¹ raised to that, which understates the entropy of what is loosely bound.", "°C": [200, 300, 400], "forward": {"rev-vdW-DF2_zero_point_change_to_the_top_eV": -0.06, "rev-vdW-DF2_prefactor_over_the_top_at_300_°C_per_s": "2.5e+12", "log10_rate_constant_per_s": {"rev-vdW-DF2": [7.3, 8.2, 8.9], "r²SCAN+rVV10": [6.6, 7.6, 8.4], "optB88-vdW": [7.0, 8.0, 8.7], "RPBE": [3.7, 5.3, 6.4], "range": [3.6, 2.9, 2.5], "range_without_RPBE": [0.7, 0.6, 0.5]}}, "backward": {"rev-vdW-DF2_zero_point_change_to_the_top_eV": -0.02, "rev-vdW-DF2_prefactor_over_the_top_at_300_°C_per_s": "1.1e+13", "log10_rate_constant_per_s": {"rev-vdW-DF2": [-13.8, -9.1, -5.8], "r²SCAN+rVV10": [-16.2, -11.0, -7.4], "optB88-vdW": [-14.9, -10.0, -6.5], "RPBE": [-15.0, -10.0, -6.6], "range": [2.4, 1.9, 1.6], "range_without_RPBE": [2.4, 1.9, 1.6]}}, "from_the_gas": {"about": "Of an ideal gas that is trapped at every collision, and then either leaves or takes this step, on 15 sites a nm².", "collisions_per_site_and_s_at_10_Pa": [15000.0, 13000.0, 12000.0], "log10_chance_per_collision": {"rev-vdW-DF2": [0.0, 0.0, 0.0], "r²SCAN+rVV10": [0.0, 0.0, 0.0], "optB88-vdW": [0.0, 0.0, 0.0], "RPBE": [-0.1, -0.4, -0.7], "range": [0.1, 0.4, 0.7], "range_without_RPBE": [0.0, 0.0, 0.0]}}}, "in_rev-vdW-DF2": {"apart": {"HCHO*": "C to 1 Al; O to 1 Al", "CH2*": "C to 2 Al", "O*": "O to 2 Al and 1 Zr"}, "along_the_path": {"before": {"eV_against_the_top_on_the_structures_mesh": -0.29, "parting_C1–O4_Å": 1.47, "bonded": "C to 1 Zr; O to 2 Al and 1 Zr"}, "top": {"eV_against_the_top_on_the_structures_mesh": 0.0, "parting_C1–O4_Å": 1.79, "bonded": "C to 1 Al and 1 Zr; O to 2 Al and 1 Zr"}, "after": {"eV_against_the_top_on_the_structures_mesh": -2.23, "parting_C1–O4_Å": 3.18, "bonded": "C to 2 Al and 1 Zr; O to 2 Al and 1 Zr"}}, "at_the_top": {"bonds_to_the_slab_Å": {"C1–Al(s)": [2.23], "C1–Zr(s)": [2.51], "O4–Al(s)": [1.87, 1.92], "O4–Zr(s)": [2.33]}, "own_bonds_Å": {"C1–H2": 1.1, "C1–H3": 1.1}, "bader_charge_e": -1.87, "bader_charges_e": {"C1": -0.52, "H2": 0.03, "H3": 0.03, "O4": -1.42}, "work_function_eV": {"clean": 4.21, "with_it": 4.09}, "d_band_centre_of_the_bonded_atoms_when_clean_eV": 1.24, "largest_move_of_a_slab_atom_Å": 0.2, "wavenumbers_cm-1": "556i 142 236 325 379 455 609 893 1013 1325 2931 3019", "structure_Å": "C1 0.00 0.00 1.02; H2 -0.47 -0.69 1.74; H3 0.40 0.87 1.56; O4 -1.48 0.81 0.41; Zr(s) -0.50 -0.24 -1.43; Al(s) 1.91 -0.68 0.10; Al(s) -3.17 0.16 -0.24; Al(s) -0.99 2.47 -0.30"}}, "notes": ["No barrier was sought between the gas and its adsorbed state."], "run_times": ["a search for a fragment's poses with the learned potential PET-MAD (88 atoms): 203 s on 16 vCPUs (AMD EPYC).", "a search for a step's saddles with the learned potential PET-MAD (88 atoms): 2,455 s on 16 vCPUs (Intel Xeon).", "rev-vdW-DF2 search for a saddle and its ends in our DFT code, with the learned potential PET-MAD choosing the steps (88 atoms): 1,073 s on 16 vCPUs (Intel Xeon).", "rev-vdW-DF2 relaxation of a slab in our DFT code (84 atoms): 34 s on 16 vCPUs (Intel Xeon).", "rev-vdW-DF2 single point on a slab in our DFT code, with a search for lower electronic states, 3 runs (84 to 88 atoms): 63 to 654 s each on 16 vCPUs (AMD EPYC, Intel Xeon).", "r²SCAN+rVV10 single point on a slab in our DFT code, with a search for lower electronic states, 2 runs (84 to 88 atoms): 99 to 240 s each on 16 vCPUs (AMD EPYC, Intel Xeon).", "optB88-vdW single point on a slab in our DFT code, with a search for lower electronic states, 2 runs (84 to 88 atoms): 38 to 56 s each on 16 vCPUs (AMD EPYC).", "RPBE single point on a slab in our DFT code, with a search for lower electronic states, 2 runs (84 to 88 atoms): 31 to 93 s each on 16 vCPUs (AMD EPYC, Intel Xeon).", "searches for saddles and their ends with a learned potential, and not DFT (88 atoms): 8 s on one shared H100.", "rev-vdW-DF2 force constants of an adsorbate by finite differences in our DFT code (88 atoms): 1,114 s on 16 vCPUs (Intel Xeon)."]}